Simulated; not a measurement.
{"formula": "CrTaO4", "space_group": "P2_1/c", "property": "orbital make-up of the electronic states", "method": {"name": "r²SCAN+U (U = 1 eV on Cr), with Löwdin's projections of the states", "program": "our DFT code", "known_error": "In our tests on eleven compounds of Cr to Ni, VASP's U, which acts on other orbitals than our DFT code's, gave the d states 1 to 9 points more of the valence edge, in one made the lowest empty state another band's, and moved the d states' centre up by up to 0.4 eV and the anion's p down by up to 0.6 in the five where those were compared, while another choice of orbitals often changes a share by 10 to 60% of itself."}, "notes": ["Our DFT code projects the states on free atoms' orbitals, made orthogonal by Löwdin's method, and our own script averages over energy, so counts and shares are approximate.", "A shell's centre is the mean energy of the middle 80% of its filled states, over all its element's atoms, and its marks are the means around their 10% and 90% points. Its count includes its share of the bonds, so a formally empty shell has one too.", "What a shell has below the lowest energy that is counted, as in the 2s bands of N, O and F, is left out, so its count can be short.", "Energies are from the valence-band top, and states are counted down to −12 eV. A shell may have gaps between its marks, so its centre is a mean and needn't be a level. Weight in a distant band can pull a mark far out, and the centre too.", "The U lowers the filled states of the shell that it acts on and raises the empty ones, so these figures depend on its size.", "The shares of the highest filled and the lowest empty state are means over any states that are degenerate with them. Those within 0.3 eV can differ, since a flatter band nearby can outweigh that state.", "The rest of the states lies in shells that aren't named, such as most elements' outer s, or in no orbital, as between the atoms. Most metals' empty p shells aren't projected on, so their neighbours' counts and shares take in part of that weight.", "These states are calculated without spin–orbit coupling, which would split Ta 5d.", "The remaining notes are on the crystal's structure and ground state.", "In our tests on oxides, the gap in r²SCAN with a U missed measured ones by 0.5 eV on average, and was about as often too wide as too narrow.", "r²SCAN+U can choose the wrong magnetic order, or give one to a crystal that really has none."], "caution": "The crystal's structure or ground state is in some doubt; see the notes after the results.", "values": {"filled_shells": {"Cr 3d": {"electrons_per_atom": 4.0, "centre_eV": -2.4, "lower_mark_eV": -5.4, "upper_mark_eV": -0.4}, "Ta 5d": {"electrons_per_atom": 2.3, "centre_eV": -5.09, "lower_mark_eV": -6.7, "upper_mark_eV": -2.4}, "O 2p": {"electrons_per_atom": 4.9, "centre_eV": -3.7, "lower_mark_eV": -6.1, "upper_mark_eV": -1.5}}, "shares_within_0.3_eV_of_the_valence_band_top_percent": {"Cr 3d": 51, "O 2p": 41, "Ta 5d": 5, "the rest": 3}, "shares_within_0.3_eV_of_the_conduction_band_bottom_percent": {"Ta 5d": 84, "Cr 3d": 8, "O 2p": 6, "the rest": 2}, "shares_of_the_highest_filled_state_percent": {"Cr 3d": 51, "O 2p": 39, "Ta 5d": 5, "the rest": 5}, "shares_of_the_lowest_empty_state_percent": {"Ta 5d": 85, "Cr 3d": 10, "O 2p": 3, "the rest": 2}}, "structure": {"cell": {"a": 5.535, "b": 4.677, "c": 5.561, "beta": 114.28}, "sites": [["Cr", "2a", 0, 0, 0], ["Ta", "2d", 0.5, 0, 0.5], ["O", "4e", 0.1574, 0.1951, 0.3551], ["O", "4e", 0.3509, 0.6952, 0.6539]], "relaxed_in": "r²SCAN+U (U = 1 eV on Cr)", "starting_structure": "a calculated one from the Alexandria database"}, "ground_state": {"method": "r²SCAN+U", "program": "our DFT code", "energy_above_hull_meV_per_atom": 13, "magnetic_order": "antiferromagnetic"}, "notes_on_the_results": {"notes": ["The remaining notes are on the crystal's structure and ground state.", "The crystal lies 13 meV per atom above another structure of this formula, one from the Materials Project in space group I4_1md."]}, "run_times": {"this_property": ["Our DFT code, r²SCAN+U single point with density of states (24 atoms, 90 k-points, 720-point k-mesh for the density of states, spin-polarised): 1.7 min on 16 vCPUs (AMD EPYC)."]}}